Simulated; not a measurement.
{"material": "amorphous SiO₂/largely crystalline HfO₂ with an oxide layer of 50% Ba and 50% Tl", "family": "dipole layers between amorphous silica and largely crystalline hafnia", "design": {"dopant": "Tl", "codopant": "Ba", "share": 50}, "added_cations_1e14_per_cm2": {"Ba": 3.63, "Tl": 3.63}, "method": "Learned potentials made this structure. NEP89 quenched the two films, and PET-MAD relaxed them, and then, with every mass set to 25 u, melted the middle of the stack at 5000 K, held it at 3200 K for 4.5 ps, cooled it to 1400 K in 9 ps and then to 100 K, and relaxed it. r²SCAN at 500 eV (PAW, Γ point, dipole correction) then relaxed it for up to 12 steps, towards 0.12 eV/Å. Atoms tagged 0 stayed where the potentials put them, and those tagged 2 moved as one body. The undoped stacks' and crystalline oxides' values were calculated beforehand in the DFT code, with the same PAW files. A threshold shift is the vacuum step of a blank, which is the same stack with a layer of HfO₂, less this stack's.", "check_against_measurements": "This method missed its check: for six elements, differences between mean shifts were 0.32 V off, where 0.25 was allowed and predicting no change gives 0.44. That supports a large change's direction, and not its size. The other quantities are unchecked. No measured shift was compared for Ba. No measured shift was compared for Tl.", "limits": "There is no silicon channel, gate metal or fixed charge, and the layer was put at the interface by hand. The potentials have no explicit long-range electrostatics. PET-MAD's energies favour large dipoles more than r²SCAN's do, so it probably exaggerates differences between layers. The slab's free faces can set its gap. The melt's height is fixed by an assumed volume for each oxide, which the added thickness mostly repeats.", "note": "This is one small glass. Its step scatters from glass to glass by 0.6 to 1.2 V, depending on the layer, so only the mean of many is a prediction. A state's shares are as the DFT code divides it among the atoms, and another division would give other shares.", "zero_of_the_shifts": "The blank only adds HfO₂ to HfO₂, which should shift nothing, yet its vacuum step lies 0.26 ± 0.05 V from that of the stack with no layer, for an unknown cause. So the zero of these shifts is unsure by about that much, and those from the blank were mostly more negative than the measured ones.", "threshold_shift_of_all_cells_V": {"mean": -1.198, "standard_error": 0.087, "cells": 123, "mean_from_the_stack_with_no_layer": -0.944}, "r2SCAN": {"vacuum_step_hafnia_less_silica_eV": -1.021, "slab_gap_eV": 3.514, "highest_filled_state_shares": {"O": 0.6, "Si": 0.02, "Hf": 0.0, "Tl": 0.36, "Ba": 0.02}, "lowest_empty_state_shares": {"O": 0.39, "Si": 0.0, "Hf": 0.6, "Tl": 0.0, "Ba": 0.0}, "threshold_shift_V": -0.769, "largest_force_left_eV_per_angstrom": 0.055, "dopants": {"Ba": {"effective_coordination_number": 5.41, "oxygen_bond_angstrom": 2.717, "share_of_its_oxygens_on_Si": 0.56, "share_of_its_oxygens_on_Hf": 0.5}, "Tl": {"effective_coordination_number": 2.51, "oxygen_bond_angstrom": 2.473, "share_of_its_oxygens_on_Si": 0.89, "share_of_its_oxygens_on_Hf": 0.11}}, "Si_O_Si_bridges": 44, "oxygens_on_one_Si": 8, "O_O_bonds": 0}, "structure_from_the_learned_potentials": {"cell_angstrom": [10.5, 10.5, 30.0], "elements": "O O Si O Si O Si O O O O Si O Si O O Si O O O O O O Si O O O O Si O O O Si Si Si O O Si O O Si O Si O O Si Si O O Si O Si Si O Si Si O O O O O O O O O O O Si O O Si Si Hf O O Hf O Hf Hf O O O O O O Hf O Hf O O O O O Hf Hf O Hf Hf O O Hf Hf O O Hf Hf Hf O O Hf O Hf O O O O O O Hf Hf O O O Hf O Hf O O O O O O O O O O O O Hf O O O Hf Hf O O Tl Tl Ba O Ba O Ba Ba Tl O Tl O", "tags": "11100011000100101010111111001111011110100100110001010000101110011011010122222211221222221121222212211121121121211122221212121121112111112112112111111111111111", "positions_angstrom": [[0.468, 2.471, 11.536], [2.888, 5.547, 10.372], [0.361, 6.342, 11.129], [10.055, 2.446, 9.247], [4.059, 4.326, 6.297], [10.076, 6.903, 8.089], [2.933, 5.616, 12.015], [6.632, 2.626, 10.554], [9.13, 8.247, 6.21], [6.52, 6.773, 8.052], [8.006, 0.011, 6.142], [4.969, 9.373, 10.772], [5.602, 4.932, 6.231], [1.937, 6.441, 5.989], [0.935, 7.441, 10.056], [5.473, 0.71, 6.88], [5.319, 7.5, 12.996], [7.048, 4.171, 8.284], [5.123, 7.623, 14.568], [9.766, 10.467, 7.995], [9.368, 0.49, 10.541], [5.481, 8.037, 10.04], [3.621, 9.78, 9.991], [3.035, 0.776, 9.717], [4.899, 4.244, 9.862], [9.407, 6.561, 11.841], [3.003, 5.303, 5.451], [2.064, 6.485, 7.614], [8.325, 10.287, 15.558], [4.839, 8.951, 12.339], [2.094, 3.322, 9.533], [2.89, 4.352, 12.973], [3.913, 1.186, 6.724], [7.862, 6.602, 11.334], [6.501, 4.076, 9.839], [5.978, 0.138, 10.728], [1.485, 6.39, 12.302], [9.46, 9.825, 6.505], [7.298, 5.185, 10.74], [7.665, 1.368, 8.337], [1.809, 9.397, 6.247], [8.007, 7.675, 10.104], [6.841, 5.403, 7.229], [6.835, 9.361, 8.256], [8.549, 8.699, 15.555], [0.583, 3.334, 10.131], [6.793, 7.977, 9.111], [0.389, 10.054, 5.721], [3.007, 0.001, 6.014], [5.488, 1.635, 11.242], [3.948, 2.685, 6.005], [3.362, 4.372, 9.368], [1.074, 7.456, 8.45], [0.328, 6.162, 5.684], [9.141, 1.09, 9.011], [9.542, 6.713, 6.562], [9.734, 0.504, 14.995], [3.537, 4.511, 7.778], [3.971, 1.766, 10.613], [0.418, 0.089, 12.677], [0.159, 4.859, 10.431], [3.166, 1.264, 8.169], [1.465, 8.93, 7.809], [1.533, 9.533, 14.858], [4.26, 6.449, 12.383], [2.218, 7.992, 5.485], [1.53, 1.672, 14.585], [0.308, 0.828, 11.279], [8.254, 5.712, 6.449], [1.505, 0.588, 10.209], [6.946, 0.243, 7.386], [0.734, 0.301, 14.312], [9.855, 8.803, 24.112], [2.851, 2.306, 22.543], [8.1, 4.71, 24.538], [8.103, 0.895, 23.023], [9.849, 2.308, 22.54], [4.602, 0.895, 23.026], [4.429, 5.194, 18.995], [8.139, 1.052, 20.84], [2.851, 7.553, 22.526], [1.103, 9.947, 24.544], [6.425, 9.05, 18.696], [8.106, 9.952, 24.544], [9.853, 5.026, 22.724], [6.353, 8.804, 24.116], [6.351, 10.28, 22.734], [1.104, 6.141, 23.006], [8.054, 4.009, 17.446], [9.977, 9.211, 18.825], [4.599, 9.951, 24.549], [4.605, 1.108, 20.899], [9.858, 7.554, 22.524], [2.853, 3.559, 24.124], [6.352, 3.562, 24.119], [8.1, 2.266, 24.495], [3.034, 2.431, 20.414], [9.851, 3.56, 24.122], [9.854, 10.28, 22.728], [8.181, 6.372, 20.876], [4.578, 10.3, 18.81], [8.253, 5.109, 19.025], [4.604, 2.264, 24.5], [6.357, 1.136, 18.904], [6.362, 7.707, 20.331], [1.103, 0.894, 23.022], [9.716, 2.438, 20.451], [1.11, 9.037, 20.816], [1.103, 7.505, 24.482], [9.848, 7.777, 20.393], [1.103, 4.704, 24.54], [1.124, 5.407, 18.776], [2.521, 4.142, 19.578], [4.636, 8.851, 20.457], [6.353, 5.027, 22.718], [8.105, 7.511, 24.477], [6.348, 2.306, 22.539], [2.854, 5.024, 22.726], [2.874, 7.815, 20.38], [8.103, 6.144, 23.004], [1.101, 6.466, 20.78], [4.604, 4.708, 24.54], [7.912, 3.58, 20.349], [2.852, 8.802, 24.114], [9.976, 1.217, 18.923], [8.09, 10.272, 18.999], [1.098, 2.261, 24.496], [4.524, 6.37, 20.859], [8.1, 8.86, 20.555], [4.657, 0.186, 16.956], [6.355, 7.557, 22.525], [2.708, 9.216, 18.809], [1.12, 1.431, 20.886], [2.798, 1.21, 18.907], [8.221, 0.389, 17.079], [10.233, 4.0, 19.365], [4.606, 7.51, 24.477], [6.369, 6.1, 18.981], [6.368, 2.283, 20.496], [2.853, 10.278, 22.73], [9.776, 6.49, 18.759], [4.892, 3.515, 20.037], [4.603, 6.143, 23.005], [1.126, 10.379, 19.36], [6.846, 7.104, 12.499], [5.476, 1.763, 12.816], [7.024, 6.924, 16.087], [0.681, 3.752, 13.672], [6.152, 2.37, 16.59], [1.211, 4.85, 16.939], [3.193, 5.663, 15.458], [4.62, 4.559, 17.18], [10.243, 2.691, 16.738], [4.109, 10.416, 14.549], [0.244, 7.916, 16.152], [2.907, 6.57, 18.699], [7.85, 2.068, 13.212], [7.086, 0.438, 14.764]]}, "structure_after_r2SCAN": {"cell_angstrom": [10.5, 10.5, 30.0], "elements": "O O Si O Si O Si O O O O Si O Si O O Si O O O O O O Si O O O O Si O O O Si Si Si O O Si O O Si O Si O O Si Si O O Si O Si Si O Si Si O O O O O O O O O O O Si O O Si Si Hf O O Hf O Hf Hf O O O O O O Hf O Hf O O O O O Hf Hf O Hf Hf O O Hf Hf O O Hf Hf Hf O O Hf O Hf O O O O O O Hf Hf O O O Hf O Hf O O O O O O O O O O O O Hf O O O Hf Hf O O Tl Tl Ba O Ba O Ba Ba Tl O Tl O", "tags": "11100011000100101010111111001111011110100100110001010000101110011011010122222211221222221121222212211121121121211122221212121121112111112112112111111111111111", "positions_angstrom": [[0.492, 2.466, 11.534], [2.944, 5.564, 10.388], [0.378, 6.31, 11.116], [10.055, 2.446, 9.247], [4.059, 4.326, 6.297], [10.076, 6.903, 8.089], [2.96, 5.581, 12.038], [6.665, 2.609, 10.568], [9.13, 8.247, 6.21], [6.52, 6.773, 8.052], [8.006, 0.011, 6.142], [4.983, 9.347, 10.783], [5.602, 4.932, 6.231], [1.937, 6.441, 5.989], [0.952, 7.423, 10.059], [5.473, 0.71, 6.88], [5.358, 7.477, 13.013], [7.048, 4.171, 8.284], [5.255, 7.61, 14.589], [9.766, 10.467, 7.995], [9.408, 0.476, 10.537], [5.481, 8.015, 10.036], [3.643, 9.771, 9.997], [3.085, 0.778, 9.724], [4.916, 4.213, 9.855], [9.424, 6.543, 11.824], [3.003, 5.303, 5.451], [2.064, 6.485, 7.614], [8.829, 10.101, 15.557], [4.86, 8.918, 12.349], [2.119, 3.331, 9.552], [2.966, 4.267, 12.926], [3.913, 1.186, 6.724], [7.881, 6.588, 11.311], [6.517, 4.054, 9.841], [6.019, 0.09, 10.724], [1.485, 6.309, 12.306], [9.46, 9.825, 6.505], [7.319, 5.17, 10.726], [7.665, 1.368, 8.337], [1.809, 9.397, 6.247], [8.016, 7.672, 10.091], [6.841, 5.403, 7.229], [6.835, 9.361, 8.256], [8.965, 8.531, 15.252], [0.598, 3.323, 10.129], [6.793, 7.977, 9.111], [0.389, 10.054, 5.721], [3.007, 0.001, 6.014], [5.56, 1.585, 11.271], [3.948, 2.685, 6.005], [3.384, 4.381, 9.375], [1.074, 7.456, 8.45], [0.328, 6.162, 5.684], [9.141, 1.09, 9.011], [9.542, 6.713, 6.562], [10.182, 0.414, 15.019], [3.537, 4.511, 7.778], [4.037, 1.736, 10.644], [0.579, 0.067, 12.621], [0.169, 4.851, 10.392], [3.166, 1.264, 8.169], [1.465, 8.93, 7.809], [1.868, 9.332, 14.614], [4.266, 6.412, 12.486], [2.218, 7.992, 5.485], [1.988, 1.474, 14.535], [0.363, 0.828, 11.248], [8.254, 5.712, 6.449], [1.542, 0.622, 10.16], [6.946, 0.243, 7.386], [1.099, 0.17, 14.204], [10.649, 8.382, 24.25], [3.645, 1.885, 22.681], [8.894, 4.289, 24.676], [8.898, 0.475, 23.161], [10.643, 1.887, 22.678], [5.396, 0.475, 23.164], [5.203, 4.781, 19.088], [8.924, 0.622, 20.978], [3.645, 7.132, 22.664], [1.897, 9.527, 24.682], [7.199, 8.579, 18.796], [8.9, 9.531, 24.682], [10.647, 4.605, 22.862], [7.148, 8.384, 24.254], [7.146, 9.859, 22.872], [1.898, 5.72, 23.144], [8.82, 3.613, 17.579], [10.753, 8.794, 18.986], [5.394, 9.53, 24.687], [5.386, 0.698, 21.047], [10.652, 7.133, 22.662], [3.647, 3.138, 24.262], [7.146, 3.141, 24.258], [8.895, 1.845, 24.633], [3.824, 2.001, 20.528], [10.645, 3.139, 24.26], [10.648, 9.859, 22.866], [8.975, 5.945, 21.014], [5.36, 9.845, 18.936], [9.044, 4.688, 19.165], [5.398, 1.843, 24.638], [7.135, 0.659, 19.058], [7.144, 7.257, 20.462], [1.897, 0.474, 23.16], [10.493, 2.003, 20.583], [1.892, 8.613, 20.964], [1.897, 7.084, 24.62], [10.627, 7.351, 20.527], [1.897, 4.283, 24.678], [1.902, 4.988, 18.923], [3.326, 3.731, 19.721], [5.427, 8.412, 20.588], [7.147, 4.606, 22.856], [8.9, 7.09, 24.615], [7.142, 1.886, 22.677], [3.649, 4.603, 22.864], [3.656, 7.383, 20.522], [8.898, 5.724, 23.142], [1.887, 6.038, 20.917], [5.398, 4.287, 24.678], [8.691, 3.137, 20.461], [3.646, 8.381, 24.252], [10.715, 0.796, 19.039], [8.878, 9.837, 19.112], [1.892, 1.84, 24.635], [5.315, 5.926, 20.985], [8.863, 8.434, 20.668], [5.366, -0.308, 17.079], [7.149, 7.136, 22.663], [3.484, 8.79, 18.967], [1.904, 1.0, 21.006], [3.576, 0.793, 19.026], [8.889, -0.093, 17.166], [11.025, 3.568, 19.506], [5.4, 7.09, 24.615], [7.161, 5.656, 19.116], [7.153, 1.836, 20.634], [3.647, 9.858, 22.868], [10.569, 6.073, 18.892], [5.707, 3.016, 19.967], [5.397, 5.722, 23.143], [1.898, 9.941, 19.505], [6.86, 7.079, 12.469], [5.627, 1.648, 12.851], [7.204, 7.226, 16.313], [0.895, 3.61, 13.776], [6.813, 2.053, 16.859], [1.963, 4.467, 17.07], [3.819, 5.334, 15.53], [5.313, 4.231, 17.239], [10.983, 2.31, 16.884], [4.452, 10.321, 14.693], [0.568, 7.42, 15.299], [3.673, 6.16, 18.834], [8.043, 1.951, 13.194], [7.55, 0.378, 14.939]]}, "run_times": ["melt and quench of 2 cells with the learned potential PET-MAD, 64 runs (158 atoms): 1,939 to 5,186 s each on 4 vCPUs (AMD EPYC, Intel Xeon).", "r²SCAN relaxation, 123 runs (158 atoms): 122 to 1,612 s each on 16 vCPUs (AMD EPYC, Intel Xeon).", "HSE06 single point, 4 runs (158 atoms): 371 to 1,193 s each on 16 vCPUs (AMD EPYC, Intel Xeon)."]}